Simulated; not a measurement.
{"formula": "Ca2SnO4", "space_group": "Pbam", "property": "point defect", "of": {"defect": "La on Ca's site"}, "method": {"name": "r²SCAN supercell at one k-point, searched from several starting structures in PBEsol, corrected for its size, and set against HSE06's band edges, with the energies of the states that are stable or nearly so from a larger supercell of 224 atoms", "program": "VASP 6.6.1, with our DFT code for the band edges and the permittivity, and pydefect 0.10.1 for the correction", "known_error": "Twenty donors' levels were 0.15 eV from measured ones on average, but the seven deeper than 0.1 eV were 0.4 off and the worst 1.4; formation energies were 0.5 eV off for Schottky and Frenkel pairs, nearly all in halides, and a like calculation of neutral oxygen vacancies was 0.8 eV off; those tests had no larger supercell."}, "notes": ["Charges from +1 to −1 were calculated, in a supercell of 84 atoms whose images lie 11.3 Å apart. There, at one mean-value k-point, away from Γ, VASP relaxed 15 defect structures with PBEsol, and then, with r²SCAN, the best at each charge that the defect held. A relaxation stops, often at its first step in the second functional, once it is predicted to gain under 4 meV more in the first or 8 meV in the second, and that gain is counted. One that runs out of steps may have up to 50 meV left. The size correction (after Kumagai and Oba) uses a static permittivity of 10.6 to 12.8 by axis.", "The remaining notes are on the crystal's structure and ground state.", "The gap in r²SCAN is typically 20 to 30% too narrow, by our tests."], "caution": "Some of these results are doubtful; see the notes after them.", "values": {"host_band_gap_eV": 4.5, "stable_charges": [1, 0], "transition_levels": [{"charges": "+1/0", "above_valence_band_eV": 4.46, "below_conduction_band_eV": 0.04, "kind": "shallow donor"}], "formation_energy_with_fermi_level_at_valence_band_top_eV": {"+1": -2.68, "0": 1.77, "-1": 6.55}, "formation_energy_with_fermi_level_in_mid_gap_eV": -0.43, "growth_for_these_energies": {"favours_the_defect": "most", "chemical_potentials_from_elements_at_0_K_eV": {"La": -4.58, "Ca": -3.31}, "in_equilibrium_with": ["elemental Sn", "solid CaLa₂SnO₆ from our own calculations"]}}, "structure": {"cell": {"a": 5.743, "b": 9.717, "c": 3.266}, "sites": [["Ca", "4g", 0.0702, 0.3184, 0], ["Sn", "2b", 0, 0, 0.5], ["O", "4g", 0.2274, 0.0483, 0], ["O", "4h", 0.1357, 0.8073, 0.5]], "relaxed_in": "r²SCAN", "starting_structure": "a measured one from the Crystallography Open Database"}, "ground_state": {"method": "r²SCAN", "program": "our DFT code", "energy_above_hull_meV_per_atom": 0, "magnetic_order": "none"}, "notes_on_the_results": {"notes": ["Aligned by the mean electrostatic potential, HSE06's valence-band top lies 0.72 eV below r²SCAN's, and its conduction-band bottom 0.25 eV above r²SCAN's, whose gap is 3.52 eV with the supercell's settings. These values leave out spin–orbit coupling, which hardly changes the ground state's gap. Unless it is said below, a deep level stays put while those edges move, so its depth changes by that edge's shift.", "With r²SCAN, VASP also relaxed the states that are stable or nearly so in a larger supercell, of 224 atoms whose images lie 15.0 Å apart, and corrected them likewise. That changed their energies by −0.01 eV at +1 and −0.01 eV at −1. The results include those changes, while the structures and any other state's energy are the first cell's. Counting from the valence-band top, the first cell alone gave (+1/0) shallow, about 0.039 eV from the conduction-band bottom by a hydrogen-like model.", "The level (+1/0) is shallow: no deeper state of its electron was found by a search that began in PBEsol, and a hydrogen-like model with a calculated band mass of 0.39 free-electron masses binds it by roughly 0.039 eV. No negative state was found to be stable in the gap (though the crossing (+1/−1) lies only 0.12 eV inside the conduction band).", "At a charge of +1, it has 7 O at 2.36 to 2.77 Å, where Ca had 7 O at 2.35 to 2.78 Å.", "At a charge of −1 it or the atoms near it can rearrange, but the best such structure that was found misses being stable by 0.28 eV where it comes nearest: it has 7 O at 2.33 to 2.86 Å, where Ca had 7 O at 2.35 to 2.78 Å, and one O atom has moved 1.2 Å off its site.", "Where La has a partly filled d or f shell, its levels are less sure, since r²SCAN misplaces such a shell. At a charge of −1 the extra electrons spread widely from each of the search's usual starting structures that settled in PBEsol, whose conduction band lies too low. So four distorted starting structures were relaxed again at a k-point where that band lies 0.92 eV higher. The lowest structure that kept those electrons localised was relaxed in r²SCAN at the usual k-point, and kept them there too.", "O₂ is taken as no richer than at 1000 K and 1 bar, and all else is at 0 K. With the Fermi level less than 2.68 eV above the valence-band top its energy is below zero, so it would form until it had pushed the Fermi level back.", "Only the nearest neighbours are listed, so longer bonds may be left out. HSE06 often makes so wide a gap too narrow, by a few tenths of an eV or, in the widest, by over 2 eV, so levels may lie further from one edge or both than is given, and one just inside the true gap may be missed. The edges' error also passes into the formation energies of charged states, and of those with a shallow or localised carrier."]}, "run_times": {"this_property": ["Our DFT code, r²SCAN single point (14 atoms, 60 k-points): 6 s on 4 vCPUs (Intel Xeon 6975P-C).", "Our DFT code, HSE06 single point with band energies (14 atoms, 30 k-points, bands at 7 k-points): 50 s on 16 vCPUs (AMD EPYC).", "Our DFT code, r²SCAN single point with band energies (14 atoms, 135 k-points, bands at 4 k-points): 12 s on 4 vCPUs (AMD EPYC).", "Our DFT code, r²SCAN DFPT Γ-point phonons, permittivity and Born charges with their ground state (14 atoms, 60 k-points, further k-points of its own for the field's response): 73 s on 4 vCPUs (Intel Xeon).", "pydefect, finite-size charge corrections, 17 runs: 2 to 3 s each on 4 vCPUs, summing to 35 s.", "Its runs, timed or not, include those on the perfect crystal, and any on an element, but not those behind its hull of competing phases."]}}